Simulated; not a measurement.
{"title": "On GaF₃(01-12) at its fivefold site, one Ga atom takes 1 py", "sort": "ligand addition", "process": "A model of a step in thermal atomic layer etching. Materials and reagents are varied systematically, so this pair needn't be a known or workable etch.", "surface": "GaF₃(01-12) at its fivefold site. The reacting atom is one of the top Ga atoms, chosen for its low coordination. It starts with 5 F as neighbours, of which no F is terminal.", "notation": "Each energy is that of its equation's right side less the left, so it's negative where energy is released. What isn't in square brackets is a gas. py is pyridine.", "series": [{"series": "On fluorides and fluorinated surfaces, a metal atom takes 1 py", "what_changes": "the surface", "here": "GaF₃(01-12) at its fivefold site"}, {"series": "On surfaces of GaF₃, a metal atom takes 1 py", "what_changes": "the face or the site", "here": "GaF₃(01-12) at its fivefold site"}, {"series": "On the fivefold site of the (01-12) face of a trifluoride of corner-sharing octahedra, a metal atom takes 1 py", "what_changes": "the compound", "here": "GaF₃"}, {"series": "On GaF₃(01-12) at its fivefold site, one Ga atom takes 1 of a neutral base", "what_changes": "the ligand", "here": "py"}, {"series": "On GaF₃(01-12) at its fivefold site, one Ga atom takes one py after another", "what_changes": "their number", "here": 1}], "method": {"slab": "The slab was cut from the crystal, at r²SCAN+rVV10's lattice, as a stoichiometric and nonpolar one whose ending the learned potential PET-MAD chose. Both its sides were relaxed in r²SCAN+rVV10 before its lowest atoms were held. For this record DFT relaxed all but the 56 held atoms of the slab's 192 (Ga₄₈F₁₄₄), in a periodic cell of 14.21 by 14.21 Å at 86° (2.01 nm²) that is 30 Å high.", "dft": "Plane-wave PAW DFT in our DFT code, with a cutoff of 570 eV (around which the plane waves fade out), the Γ point alone, Gaussian smearing of 0.02 eV and a dipole correction. Each gas is one molecule in a box, at the same cutoff. Structures were converged on r²SCAN+rVV10's own forces, to 0.03 eV/Å unless a doubt says otherwise, by our optimiser, in which a learned potential only chooses the next point. Each energy is then a single point with a search for lower electronic states, magnetic ones included. The values in HSE06-D3(BJ), rev-vdW-DF2, RPBE and ωB97M-V are such single points on r²SCAN+rVV10's structures, and not those methods' own minima or saddles. RPBE has no dispersion term, so can put a state that dispersion binds, as it does a large adsorbed molecule, far too high.", "search": "Each changed surface was searched with the potential PET-MAD-S 1.6, learned from r²SCAN without spin, with D3(BJ) added, in 144 to 480 relaxations from random starts, short hot dynamics, ligands placed anew and hops of anions. Only forms in which every ligand is whole and bonded to the reacting atom, and no other metal atom has moved by over 1.6 Å, were counted. Those counts include a deeper search, from new starts and with more moves of anions, for the surface without its Ga atom and 3 F. The vacancy was also searched without the limit on moves. More starts were then made from these states' forms and their relatives' (with other ligands, or more or fewer, on this slab or a like one), and most were first relaxed and ranked with a second learned potential. Such a start led DFT to the given form of [the surface without its Ga atom and 3 F, with its other metal atoms free to change sites]. This record's counts and times leave out that ranking, and the starts that weren't kept. Molecules' shapes and spins were searched with the learned potential OrbMol-v2. DFT relaxed the lowest one or few of each, and its own lowest is given. A lower form may exist.", "crystal": "The bulk crystal is GaF₃ in the space group R-3c, relaxed in r²SCAN+rVV10, with a 5×5×5 mesh of k-points."}, "known_errors": ["This sort of step hasn't been checked against measurements on surfaces.", "A search with twice the effort and another seed led DFT to a form of one of the changed surfaces over 0.1 eV lower in 11 of 46 repeated cases (by up to 1.33 eV). Those repeats were made without any deeper search. On halides, slabs with 1.5 to 2.1 times the atoms changed 12 cases' energies by 0.076 eV on average (2.1% of their mean size), and by at most 0.22. VASP, on the same structures and where it found the same total moments, changed 26 cases' energies by 0.035 eV on average (1.3% of their mean size), and by at most 0.18. A finer k-mesh changed 24 cases' energies by 0.007 eV on average (0.2% of their mean size), and by at most 0.08.", "With two or more ligands on the atom, one search alone can miss a far lower form. ", "Molecules and crystals passed our check of the changes between like cases, against measured or tabulated enthalpies, which include the vibrations that these energies lack. r²SCAN+rVV10's mean errors, with their shares of the enthalpies' mean size, were 0.17 eV (5%) for 19 sublimations of halides, 0.10 eV (9%) for 13 gaseous dimers and adducts, 0.31 eV (33%) for 9 gas reactions that each exchange two to four F for Cl (half of it from InF₃ alone) and 0.33 eV (35%) for 4 reactions that form gaseous acetylacetonates. In the first two groups its values mostly lie above the enthalpies. On r²SCAN+rVV10's structures the four shares were 4, 8, 50 and 52% in HSE06-D3(BJ); 11, 10, 39 and 46% in rev-vdW-DF2; 43, 42, 41 and 53% in RPBE; 4, 5, 35 and 24% in ωB97M-V.", "Energies are electronic ones, extrapolated to no smearing, with no zero-point, thermal or entropy terms and no spin–orbit coupling. They hold for this slab and coverage, and the slab's size wasn't varied for this case.", "These are differences between minima. No barrier was calculated, nor any decomposition of the ligands, and each gas is the one written molecule, though some would condense or form larger ones."], "values": [{"quantity": "energy to take up the last ligand", "definition": "[the starting surface] + pyridine → [the surface with 1 py on its Ga atom]", "eV": {"r²SCAN+rVV10": -2.3, "HSE06-D3(BJ)": -2.13, "rev-vdW-DF2": -2.03, "RPBE": -1.03, "ωB97M-V": -2.24}, "agreement": "The 4 methods with dispersion agree on the sign, and span 0.27 eV, or 12% of r²SCAN+rVV10's value. RPBE, without dispersion, has the same sign as r²SCAN+rVV10."}, {"quantity": "energy for the atom to leave with its ligands", "definition": "[the surface with 1 py on its Ga atom] → [the surface without its Ga atom and 3 F] + GaF₃(py)", "eV": {"r²SCAN+rVV10": 5.19, "HSE06-D3(BJ)": 4.59, "rev-vdW-DF2": 4.09, "RPBE": 1.97, "ωB97M-V": 5.0}, "agreement": "The 4 methods with dispersion agree on the sign, and span 1.10 eV, or 21% of r²SCAN+rVV10's value. RPBE, without dispersion, has the same sign as r²SCAN+rVV10."}, {"quantity": "energy for the atom to leave as its plain halide", "definition": "[the starting surface] → [the surface without its Ga atom and 3 F] + GaF₃", "eV": {"r²SCAN+rVV10": 4.76, "HSE06-D3(BJ)": 4.23, "rev-vdW-DF2": 3.73, "RPBE": 2.28, "ωB97M-V": 4.55}, "agreement": "The 4 methods with dispersion agree on the sign, and span 1.03 eV, or 22% of r²SCAN+rVV10's value. RPBE, without dispersion, has the same sign as r²SCAN+rVV10."}, {"quantity": "energy of the whole removal from this site", "definition": "[the starting surface] + pyridine → [the surface without its Ga atom and 3 F] + GaF₃(py)", "eV": {"r²SCAN+rVV10": 2.89, "HSE06-D3(BJ)": 2.46, "rev-vdW-DF2": 2.06, "RPBE": 0.95, "ωB97M-V": 2.75}, "agreement": "The 4 methods with dispersion agree on the sign, and span 0.83 eV, or 29% of r²SCAN+rVV10's value. RPBE, without dispersion, has the same sign as r²SCAN+rVV10."}, {"quantity": "energy of the vacancy's healing", "definition": "[the surface without its Ga atom and 3 F] → [the surface without its Ga atom and 3 F, with its other metal atoms free to change sites]", "eV": {"r²SCAN+rVV10": -1.06, "HSE06-D3(BJ)": -1.05, "rev-vdW-DF2": -1.06, "RPBE": -1.36, "ωB97M-V": -1.1}, "agreement": "The 4 methods with dispersion agree on the sign, and span 0.05 eV, or 5% of r²SCAN+rVV10's value. RPBE, without dispersion, has the same sign as r²SCAN+rVV10."}, {"quantity": "energy of the whole removal from the bulk crystal", "definition": "[one Ga atom's share of the bulk crystal] + pyridine → GaF₃(py)", "eV": {"r²SCAN+rVV10": 1.06, "HSE06-D3(BJ)": 0.76, "rev-vdW-DF2": 0.54, "RPBE": -0.2, "ωB97M-V": 0.96}, "agreement": "The 4 methods with dispersion agree on the sign, and span 0.52 eV, or 49% of r²SCAN+rVV10's value. RPBE, without dispersion, has the opposite sign to r²SCAN+rVV10."}], "notes": ["The energies of leaving and removal are to the vacancy at the atom's own site. Adding the energy of healing gives them once its neighbours have moved."], "states": {"about": "All of these are r²SCAN+rVV10's, unless a key names another method. An atom's number is its place in the cell, and a bonded neighbour is any atom within about 1.3 times the sum of the covalent radii. A slab's gap and edges are those of the whole thin slab at its k-points, surface states and underside included, so they aren't the material's own. Where a molecule has no bound empty level, its LUMO is a state of its box. The dipole is the whole cell's, and is positive where its positive end is on top. Numbers differ from state to state. Positions are those of the reacting atom, its ligands and their bonded neighbours, or of the atoms around a vacancy, with the vacuum along +z.", "each": [{"state": "the starting surface", "formula": "Ga₄₈F₁₄₄", "bonded_neighbours_Å": {"Ga44": "F173 1.83, F96 1.84, F172 1.84, F171 1.85, F175 1.85"}, "bonds_that_tie_it_to_the_surface_Å": {"Ga44": [1.83, 1.84, 1.84, 1.85, 1.85]}, "bader_charges_e": {"Ga44": 2.23}, "gap_eV": {"r²SCAN+rVV10": 4.49, "HSE06-D3(BJ)": 6.03}, "band_edges_from_the_vacuum_eV": {"r²SCAN+rVV10": {"highest_filled": -10.25, "lowest_empty": -5.76}, "HSE06-D3(BJ)": {"highest_filled": -11.43, "lowest_empty": -5.4}}, "dipole_e_Å": 0.0, "positions_Å": "Ga44 1.17 7.77 14.68; F96 -0.48 7.32 15.37; F171 2.97 8.10 14.45; F172 1.01 9.45 15.44; F173 0.60 8.18 12.99; F175 1.55 5.98 14.48"}, {"state": "the surface with 1 py on its Ga atom", "formula": "Ga₄₈C₅H₅NF₁₄₄", "other_starts_relaxed_by_dft_lie_higher_by_eV": [0.16, 0.16, 0.36], "bonded_neighbours_Å": {"Ga44": "F96 1.89, F172 1.89, F171 1.89, F175 1.90, F173 1.95, N193 2.00"}, "bonds_that_tie_it_to_the_surface_Å": {"Ga44": [1.89, 1.89, 1.89, 1.9, 1.95]}, "ligands'_bonds_to_metal_atoms_Å": ["py: N193–Ga44 2.00"], "rise_from_its_starting_place_Å": 0.33, "bader_charges_e": {"Ga44": 2.17, "N193": -1.37, "sum over the ligands": 0.23}, "gap_eV": {"r²SCAN+rVV10": 3.11, "HSE06-D3(BJ)": 3.92}, "band_edges_from_the_vacuum_eV": {"r²SCAN+rVV10": {"highest_filled": -7.76, "lowest_empty": -4.65}, "HSE06-D3(BJ)": {"highest_filled": -8.19, "lowest_empty": -4.28}}, "dipole_e_Å": 1.24, "positions_Å": "Ga44 1.24 7.71 15.01; F96 -0.57 7.26 15.27; F171 3.02 8.10 14.49; F172 0.89 9.55 15.26; F173 0.74 8.04 13.15; F175 1.59 5.90 14.52; N193 1.47 7.54 16.99; C194 0.68 8.30 17.78; C195 0.73 8.20 19.15; C196 1.61 7.31 19.74; C197 2.41 6.52 18.93; C198 2.31 6.66 17.56; H199 0.00 8.97 17.28; H200 0.07 8.83 19.74; H201 1.66 7.22 20.82; H202 3.10 5.80 19.33; H203 2.91 6.07 16.89"}, {"state": "pyridine", "formula": "C₅H₅N", "bader_charges_e": {"N1": -1.24}}, {"state": "the surface without its Ga atom and 3 F", "formula": "Ga₄₇F₁₄₁", "other_starts_relaxed_by_dft_lie_higher_by_eV": [0.08, 0.1, 0.12, 0.19], "bonded_neighbours_Å": {"F170": "Ga40 1.77", "F172": "Ga44 1.72", "F95": "Ga15 1.73", "Ga47": "F180 1.72, F158 1.84, F173 1.89, F166 1.92, F76 1.93", "Ga44": "F172 1.72, F168 1.85, F169 1.89, F98 1.91, F171 1.92", "Ga45": "F179 1.72, F140 1.83, F127 1.86, F148 1.94, F167 1.97", "Ga31": "F174 1.86, F138 1.87, F141 1.90, F139 1.91, F137 1.92, F140 1.94"}, "gap_eV": {"r²SCAN+rVV10": 4.33, "HSE06-D3(BJ)": 5.87}, "dipole_e_Å": 0.64, "positions_Å": "Ga31 8.52 7.81 14.83; Ga44 1.09 4.17 14.93; Ga45 5.00 7.67 15.12; Ga47 1.45 11.27 14.92; F95 12.64 7.85 16.36; F170 0.66 8.26 12.97; F172 1.39 5.84 15.25"}, {"state": "GaF₃(py)", "formula": "GaC₅H₅NF₃", "bonded_neighbours_Å": {"Ga1": "F2 1.75, F4 1.75, F3 1.75, N5 2.00"}, "bader_charges_e": {"Ga1": 2.06, "F2": -0.74, "F3": -0.75, "F4": -0.75, "N5": -1.36}, "homo_lumo_gap_eV": {"r²SCAN+rVV10": 4.95, "HSE06-D3(BJ)": 5.75}, "positions_Å": "Ga1 6.99 8.27 9.30; F2 6.56 6.63 9.73; F3 7.03 9.38 10.66; F4 6.33 8.83 7.78; N5 8.94 8.20 8.84; C6 9.32 7.96 7.58; C7 10.66 7.88 7.23; C8 11.62 8.05 8.22; C9 11.21 8.30 9.53; C10 9.86 8.37 9.80; H11 8.52 7.86 6.86; H12 10.93 7.69 6.21; H13 12.67 8.00 7.98; H14 11.93 8.44 10.32; H15 9.47 8.57 10.79"}, {"state": "GaF₃", "formula": "GaF₃", "bonded_neighbours_Å": {"Ga1": "F4 1.72, F2 1.72, F3 1.72"}, "bader_charges_e": {"Ga1": 2.07, "F4": -0.69}}, {"state": "the surface without its Ga atom and 3 F, with its other metal atoms free to change sites", "formula": "Ga₄₇F₁₄₁", "other_starts_relaxed_by_dft_lie_higher_by_eV": [0.74, 0.94, 0.95, 1.15, 1.26], "bonded_neighbours_Å": {"F172": "Ga45 1.95, Ga44 1.96", "Ga45": "F95 1.85, F170 1.86, F169 1.90, F172 1.95, F97 1.98, F96 1.99", "F169": "Ga45 1.90, Ga47 1.97", "F170": "Ga45 1.86, Ga40 1.89", "F95": "Ga45 1.85, Ga15 1.92", "Ga15": "F174 1.71, F179 1.89, F99 1.90, F177 1.91, F95 1.92", "Ga31": "F139 1.72, F138 1.84, F137 1.90, F166 1.91, F127 2.01", "Ga16": "F102 1.85, F101 1.87, F100 1.89, F177 1.90, F99 1.91, F98 1.93"}, "gap_eV": {"r²SCAN+rVV10": 4.44, "HSE06-D3(BJ)": 5.98}, "dipole_e_Å": 0.3}]}, "run_times": ["r²SCAN+rVV10 relaxation in our DFT code, with the learned potential PET-MAD choosing the steps, 16 runs (188 to 203 atoms): 59 to 1,278 s each on 16 vCPUs (AMD EPYC, AMD EPYC 9755, Intel Xeon).", "r²SCAN+rVV10 single point in our DFT code, with a search for lower electronic states, 16 runs (188 to 203 atoms): 98 to 511 s each on 16 vCPUs (AMD EPYC, AMD EPYC 9755, Intel Xeon).", "search for low forms with the learned potential PET-MAD and D3(BJ), 5 runs (188 to 203 atoms): 2,032 to 4,671 s each on 16 vCPUs (AMD EPYC, Intel Xeon).", "search for low forms with the learned potential PET-MAD and D3(BJ) (192 atoms): 2,441 s on 32 vCPUs (Intel Xeon).", "rev-vdW-DF2 single point in our DFT code, with a search for lower electronic states, 4 runs (188 to 203 atoms): 71 to 220 s each on 16 vCPUs (AMD EPYC, AMD EPYC 9755).", "RPBE single point in our DFT code, with a search for lower electronic states, 4 runs (188 to 203 atoms): 50 to 176 s each on 16 vCPUs (AMD EPYC, AMD EPYC 9755, Intel Xeon 6975P-C).", "HSE06-D3(BJ) single point in our DFT code, with a search for lower electronic states, 2 runs (188 to 192 atoms): 20 to 21 s each on one H200.", "ωB97M-V single point in our DFT code, with a search for lower electronic states (192 atoms): 58 s on one H200.", "HSE06-D3(BJ) single point in our DFT code, with a search for lower electronic states (203 atoms): 2,419 s on 16 vCPUs (Intel Xeon).", "a run of our DFT code that needed more memory (203 atoms): 1,664 s on 16 vCPUs (Intel Xeon).", "ωB97M-V single point in our DFT code, with a search for lower electronic states, 3 runs (188 to 203 atoms): 59 to 74 s each on one H100.", "search for a molecule's low forms with the learned potential OrbMol-v2, 3 runs (4 to 15 atoms): 16 to 45 s each on 8 vCPUs (AMD EPYC, Intel Xeon).", "r²SCAN+rVV10 relaxation of a molecule in our DFT code, with the learned potential OrbMol-v2 choosing the steps, 3 runs (4 to 15 atoms): 16 to 208 s each on 16 vCPUs (AMD EPYC, Intel Xeon).", "r²SCAN+rVV10 single point of a molecule in our DFT code, with a search for lower electronic states, 2 runs (4 to 11 atoms): 29 to 74 s each on 8 vCPUs (AMD EPYC).", "rev-vdW-DF2 single point of a molecule in our DFT code, with a search for lower electronic states, 2 runs (4 to 11 atoms): 20 to 30 s each on 8 vCPUs (AMD EPYC).", "RPBE single point of a molecule in our DFT code, with a search for lower electronic states, 2 runs (4 to 11 atoms): 10 to 16 s each on 8 vCPUs (AMD EPYC).", "HSE06-D3(BJ) single point of a molecule in our DFT code, with a search for lower electronic states, 2 runs (4 to 11 atoms): 23 to 37 s each on 8 vCPUs (AMD EPYC).", "ωB97M-V single point of a molecule in our DFT code, with a search for lower electronic states, 2 runs (4 to 11 atoms): 61 to 92 s each on 8 vCPUs (AMD EPYC).", "r²SCAN+rVV10 single point of a molecule in our DFT code, with a search for lower electronic states (15 atoms): 56 s on 16 vCPUs (AMD EPYC).", "rev-vdW-DF2 single point of a molecule in our DFT code, with a search for lower electronic states (15 atoms): 43 s on 16 vCPUs (Intel Xeon).", "RPBE single point of a molecule in our DFT code, with a search for lower electronic states (15 atoms): 36 s on 16 vCPUs (AMD EPYC).", "HSE06-D3(BJ) single point of a molecule in our DFT code, with a search for lower electronic states (15 atoms): 110 s on 16 vCPUs (Intel Xeon).", "ωB97M-V single point of a molecule in our DFT code, with a search for lower electronic states (15 atoms): 135 s on 16 vCPUs (AMD EPYC).", "HSE06-D3(BJ) single point in our DFT code, with a search for lower electronic states (188 atoms): 21 s on one H100.", "r²SCAN+rVV10 single point of the bulk crystal in our DFT code, with a search for lower electronic states (8 atoms): 5 s on 16 vCPUs (AMD EPYC).", "rev-vdW-DF2 single point of the bulk crystal in our DFT code, with a search for lower electronic states (8 atoms): 5 s on 16 vCPUs (AMD EPYC).", "RPBE single point of the bulk crystal in our DFT code, with a search for lower electronic states (8 atoms): 4 s on 16 vCPUs (AMD EPYC).", "HSE06-D3(BJ) single point of the bulk crystal in our DFT code, with a search for lower electronic states (8 atoms): 56 s on 16 vCPUs (AMD EPYC).", "ωB97M-V single point of the bulk crystal in our DFT code, with a search for lower electronic states (8 atoms): 18 s on one H200."]}